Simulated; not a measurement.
{"formula": "Ti2NiRh2", "space_group": "Cmc2_1", "property": "electric field gradients and quadrupole couplings", "method": {"name": "r²SCAN", "program": "our DFT code", "known_error": "In our tests on 74 crystals, 83 quadrupole couplings of various elements lay typically 10% from the measured ones, and within 25% four times in five, though small ones can be far off."}, "notes": ["The gradients are for atoms at rest. Vzz is the tensor's principal value of largest size. A coupling is the size of eQVzz/h, for the isotope's tabulated quadrupole moment Q (Stone, IAEA, INDC(NDS)-0833, 2021). A site's number counts its element's sites in the structure's order.", "The gradient at Ni is less sure than the known error says. In our repeats of gradients over 0.3 × 10²¹ V/m² that passed our other checks, our DFT code's and VASP's sizes differed by over a quarter at 17 of 48 sites of Ni and 12 of 44 of Ir, against 4% of all others."], "caution": "Some of these results are doubtful; see the notes after them.", "values": {"sites": {"Ti1": {"Vzz_1e21_V_per_m2": 3.65, "asymmetry": 0.32, "Vzz_axis": "at 90° to its shortest bond (to Rh)", "isotope": "49Ti", "quadrupole_coupling_size_MHz": 21.8, "highest_NQR_line_MHz": 4.62}, "Ti2": {"Vzz_1e21_V_per_m2": 1.37, "asymmetry": 0.27, "Vzz_axis": "towards a neighbouring Rh", "isotope": "49Ti", "quadrupole_coupling_size_MHz": 8.17, "highest_NQR_line_MHz": 1.74}, "Ni": {"Vzz_1e21_V_per_m2": 1.08, "asymmetry": 0.36, "isotope": "61Ni", "quadrupole_coupling_size_MHz": 4.23, "highest_NQR_line_MHz": 2.16}, "Rh1": {"Vzz_1e21_V_per_m2": -5.59, "asymmetry": 0.32}, "Rh2": {"Vzz_1e21_V_per_m2": -7.67, "asymmetry": 0.98}}}, "structure": {"cell": {"a": 4.146, "b": 13.095, "c": 5.179}, "sites": [["Ti", "4a", 0, 0.0796, 0], ["Ti", "4a", 0, 0.293, 0.1834], ["Ni", "4a", 0, 0.1143, 0.4863], ["Rh", "4a", 0, 0.3163, 0.6742], ["Rh", "4a", 0, 0.4816, 0.2771]], "relaxed_in": "r²SCAN", "starting_structure": "a calculated one from the Alexandria database"}, "ground_state": {"method": "r²SCAN", "program": "our DFT code", "energy_above_hull_meV_per_atom": 114, "magnetic_order": "none"}, "notes_on_the_results": {"notes": ["At Ni, Rh1 and Rh2, a coarser mesh of k-points may change the gradient by up to a quarter, or by 0.04 × 10²¹ V/m² where it is small.", "Where the asymmetry is near 1, Vzz's sign and axis say little."]}, "run_times": {"this_property": ["Our DFT code, r²SCAN single point with electric field gradients, 2 runs (10 atoms): 43 s (1,296 k-points) and 65 s (3,000 k-points) on 16 vCPUs (Intel Xeon)."]}}